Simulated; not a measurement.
{"formula": "Zr3PTe3", "space_group": "P2_1/m", "property": "orbital make-up of the electronic states", "method": {"name": "r²SCAN+rVV10, with Löwdin's projections of the states", "program": "our DFT code", "known_error": "In our tests on 61 crystals, our DFT code and VASP agreed within 0.05 eV on a centre and 1 point on a share nine times in ten, but another choice of orbitals often changes a share by 10 to 60% of itself, and typically moves a centre by 0.1 eV, or by 0.3 for an early metal's d and 0.7 for a metal's p."}, "notes": ["Our DFT code projects the states on free atoms' orbitals, made orthogonal by Löwdin's method, and our own script averages over energy, so counts and shares are approximate.", "A shell's centre is the mean energy of the middle 80% of its filled states, over all its element's atoms, and its marks are the means around their 10% and 90% points. Its count includes its share of the bonds, so a formally empty shell has one too.", "Energies are from the Fermi level, and states are counted down to −17 eV. A shell may have gaps between its marks, so its centre is a mean and needn't be a level. Weight in a distant band can pull a mark far out, and the centre too.", "Densities of states are of both spins, and are converged to about 5%, except beside narrow peaks and in dips. Those at the Fermi level are averaged over about 0.1 eV, so beside a steep edge they take in its tail.", "The rest of the states lies in shells that aren't named, such as most elements' outer s, or in no orbital, as between the atoms. Most metals' empty p shells aren't projected on, so their neighbours' counts and shares take in part of that weight.", "These states are calculated without spin–orbit coupling, which would split Te 5p."], "structure": {"cell": {"a": 8.064, "b": 3.915, "c": 11.157, "beta": 90.06}, "sites": [["Zr", "2e", 0.0958, 0.25, 0.1135], ["Zr", "2e", 0.1155, 0.25, 0.6505], ["Zr", "2e", 0.6776, 0.25, 0.1213], ["P", "2e", 0.1156, 0.25, 0.8802], ["Te", "2e", 0.1489, 0.25, 0.3776], ["Te", "2e", 0.6173, 0.25, 0.865], ["Te", "2e", 0.6245, 0.25, 0.3756]], "relaxed_in": "r²SCAN+rVV10", "starting_structure": "a calculated one from the Alexandria database"}, "values": {"filled_shells": {"Zr 4d": {"electrons_per_atom": 3.1, "centre_eV": -3.01, "lower_mark_eV": null, "upper_mark_eV": -0.6}, "P 3p": {"electrons_per_atom": 3.7, "centre_eV": -4.41, "lower_mark_eV": -5.6, "upper_mark_eV": -3.2}, "Te 5s": {"electrons_per_atom": 1.8, "centre_eV": -11.57, "lower_mark_eV": -12.3, "upper_mark_eV": -9.1}, "Te 5p": {"electrons_per_atom": 4.4, "centre_eV": -3.2, "lower_mark_eV": -5.0, "upper_mark_eV": -1.4}}, "states_at_the_fermi_level_per_eV_per_atom": 0.42, "mean_states_per_eV_per_atom_in_ranges_from_the_fermi_level": {"−1.5 to 0 eV": 0.37, "−0.3 to 0 eV": 0.32, "0 to 0.3 eV": 0.47, "0 to 1.5 eV": 0.61}, "shares_at_the_fermi_level_percent": {"Zr 4d": 77, "Te 5p": 14, "P 3p": 2, "Te 5s": 1, "the rest": 6}, "states_at_the_fermi_level_per_eV_per_atom_of_its_element": {"Zr 4d": 0.75, "P 3p": 0.052, "Te 5s": 0.008, "Te 5p": 0.14}}, "ground_state": {"method": "r²SCAN+rVV10", "program": "our DFT code", "energy_above_hull_meV_per_atom": 9, "magnetic_order": "none"}, "notes_on_the_results": {"notes": ["Part of Zr 4d lies far down, among the s bands, which pull its lower mark down to −7.7 eV, so that isn't given as a value.", "Within 1.5 eV of the Fermi level the density of states, per eV and atom and averaged over about 0.1 eV, is highest (1.12) at +1.45 eV. Within 1.5 eV of the Fermi level it is lowest (0.23) at −0.25 eV."]}, "run_times": {"this_property": ["Our DFT code, r²SCAN+rVV10 single point with density of states (14 atoms, 180 k-points, 816-point k-mesh for the density of states): 1.8 min on 16 vCPUs (Intel Xeon)."]}}